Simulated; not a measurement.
{"step": "CCCH2O* + O* → CCCHO* + OH*", "face": "Ir(100)", "about": "Part of a network of reactions for the thermal atomic layer deposition of Ir on itself. The slab was cut from the crystal at rev-vdW-DF2's lattice (a = 3.859 Å), and is 7.7 Å thick, with its lowest 60% of atoms held. In rev-vdW-DF2 its surface energy is 22% above that of the lowest face that was tried, (111). In rev-vdW-DF2's tests of this slab with Cl, CO and an adatom, a finer k-mesh than the energies' moved an energy of adsorption by up to 0.009 eV (0.5%), a wider cell (where the site was the same) by 0.02 eV (0.9%), and more held layers by 0.06 eV (3.3%), where the percentages are of those energies' mean size. This face is as it was cut. A real clean Ir(100) takes on a denser, nearly hexagonal top layer, which many adsorbates undo, and which wasn't calculated.", "method": "Plane-wave PAW DFT in our DFT code. rev-vdW-DF2 made the structures and vibrations, from starts that learned potentials proposed, and r²SCAN+rVV10, optB88-vdW and RPBE are single points on those structures. optB88-vdW is close kin to rev-vdW-DF2, so their agreement shows little, and RPBE has no dispersion, so it binds large fragments too weakly. A star marks what is adsorbed. Each fragment is alone in its cell on a clean face, where a film that grows is crowded and rough. Energies are electronic, with no zero-point energy unless they say so. The slab is Ir80, with its lowest 48 atoms held, in a cell of 1.19 nm² by 25 Å, with a dipole correction. Its k-mesh is 2×2 shifted for structures and 3×3 shifted for energies, which are extrapolated from a Gaussian smearing of 0.2 eV. Each energy had a search for lower electronic states. rev-vdW-DF2's also tested for a magnet, and the other methods have spin only where it found one. Wavenumbers are with the slab held still, so by the reduced mass the stretch of a bond to one of its atoms is too low, by up to about half where that atom is much the lighter. Reactants and products are each at their lowest found, and apart, from runs that aren't among those timed here. Atoms count as bonded within 1.22 times the sum of their covalent radii plus 0.1 Å, and hollows of different stacking aren't told apart.", "search": "The learned potential PET-MAD began 18 scans and 40 guesses with the bonds half made, and refined the lowest, which it also tried at 24 other places. Another learned potential climbed from 32 copies of the lowest tops. DFT tried 3 of the lowest paths, and a lower one may exist. Moves between sites and conformers are taken to be faster than the step. One calculator jumped between all these structures, which is the likely cause of any warning on its trajectory's energy.", "known_errors": ["Against 15 barriers of small molecules on Ru, Rh, Ir and NiAl, derived from measurements (three are those of functionals that match molecular beams, one of them RPBE), the mean absolute error was 0.41 eV (46% of the mean size) in rev-vdW-DF2, 0.50 (55%) in r²SCAN+rVV10, 0.35 (39%) in optB88-vdW and 0.16 (18%) in RPBE. On average rev-vdW-DF2 put the 7 from the gas 0.56 eV (77%) too low, the 5 splittings on the surface 0.29 eV (31%) too low and the 3 recombinations 0.28 eV (22%) too high. In rev-vdW-DF2, 29 differences between them of over 0.2 eV (0.87 on average) were 58% off, and 86% had the right sign. So rev-vdW-DF2 missed our pass mark (0.2 eV and 25%, with differences under 50% off and 85% right in sign). RPBE met it. Trends between faces are barely tested. No measured case had a halogen, a precursor or a large ligand, or was on Mo or a silicide.", "A random 162 steps were searched again on PET-MAD alone, about three times as hard and from another seed. In rev-vdW-DF2 its top was over 0.1 eV lower (about 14% of a typical barrier) in 24, and that much higher in 11. Only 10 of the lower ones were converged saddles that lead to the products, and those were at most 0.5 eV lower.", "As a test of the program alone, VASP made r²SCAN+rVV10 single points on the same structures for 1099 steps of smaller fragments without spin. Its barriers differed from our DFT code's by a mean 0.004 eV (0.6% of their mean size), and by at most 0.03."], "outcome": "The top is a saddle that was converged on DFT's forces, with a negative curvature along its mode. DFT relaxations from its two sides gave the structures before and after it. Those could stop at 0.05 eV/Å, so either may be a shelf and no true minimum.", "top_above_the_reactants_eV": {"rev-vdW-DF2": 1.21, "r²SCAN+rVV10": 1.33, "optB88-vdW": 1.22, "RPBE": 1.22, "range": "0.12 eV, 10% of their mean size (0.12 eV without RPBE)"}, "reaction_energy_eV": {"rev-vdW-DF2": -0.38, "r²SCAN+rVV10": -0.49, "optB88-vdW": -0.34, "RPBE": -0.34, "range": "0.15 eV, 39% of their mean size (0.15 eV without RPBE)", "signs": "agree"}, "rates": {"about": "By transition-state theory, at kT/h over the highest in free energy of the top and the two sides, with no tunnelling, diffusion or count of equivalent paths. Where two fragments meet, a constant is per site, and is to be multiplied by both coverages. The adsorbate's atoms vibrate harmonically on a rigid slab, with imaginary modes and those under 50 cm⁻¹ raised to that, which understates the entropy of what is loosely bound.", "°C": [200, 300, 400], "forward": {"rev-vdW-DF2_zero_point_change_to_the_top_eV": -0.13, "rev-vdW-DF2_prefactor_over_the_top_at_300_°C_per_s": "5.3e+12", "log10_rate_constant_per_s": {"rev-vdW-DF2": [1.2, 3.3, 4.7], "r²SCAN+rVV10": [-0.1, 2.2, 3.8], "optB88-vdW": [1.1, 3.1, 4.6], "RPBE": [1.1, 3.1, 4.6], "range": [1.3, 1.1, 0.9], "range_without_RPBE": [1.3, 1.1, 0.9]}}, "backward": {"rev-vdW-DF2_zero_point_change_to_the_top_eV": -0.13, "rev-vdW-DF2_prefactor_over_the_top_at_300_°C_per_s": "5.1e+12", "log10_rate_constant_per_s": {"rev-vdW-DF2": [-2.9, -0.1, 1.8], "r²SCAN+rVV10": [-5.3, -2.1, 0.1], "optB88-vdW": [-2.6, 0.1, 2.0], "RPBE": [-2.5, 0.1, 2.0], "range": [2.8, 2.2, 1.9], "range_without_RPBE": [2.7, 2.2, 1.9]}}}, "in_rev-vdW-DF2": {"apart": {"CCCH2O*": "C to 4 Ir; C to 2 Ir; O to 2 Ir", "O*": "O to 2 Ir", "CCCHO*": "C to 3 Ir; C to 2 Ir; C to 1 Ir; O to 2 Ir", "OH*": "O to 2 Ir"}, "along_the_path": {"before": {"eV_against_the_top_on_the_structures_mesh": -0.71, "parting_C3–H4_Å": 1.1, "forming_H4–O7_Å": 2.41, "bonded": "C to 2 Ir (×2); O to 1 Ir; O to 2 Ir"}, "top": {"eV_against_the_top_on_the_structures_mesh": 0.0, "parting_C3–H4_Å": 1.37, "forming_H4–O7_Å": 1.24, "bonded": "C to 2 Ir (×2); O to 1 Ir; O to 2 Ir"}, "after": {"eV_against_the_top_on_the_structures_mesh": -1.63, "parting_C3–H4_Å": 2.32, "forming_H4–O7_Å": 1.03, "bonded": "C to 2 Ir (×2); O to 2 Ir"}}, "at_the_top": {"bonds_to_the_slab_Å": {"C1–Ir(s)": [1.98, 1.99], "C2–Ir(s)": [2.02, 2.19], "O6–Ir(s)": [2.06], "O7–Ir(s)": [2.01, 2.02]}, "own_bonds_Å": {"C1–C2": 1.43, "C2–C3": 1.48, "C3–H4": 1.37, "C3–H5": 1.1, "C3–O6": 1.35, "H4–O7": 1.24}, "bader_charge_e": -1.31, "bader_charges_e": {"C1": -0.29, "C2": -0.26, "C3": 0.49, "H4": 0.36, "H5": 0.08, "O6": -0.89, "O7": -0.82}, "work_function_eV": {"clean": 5.81, "with_it": 5.44}, "d_band_centre_of_the_bonded_atoms_when_clean_eV": -2.02, "largest_move_of_a_slab_atom_Å": 0.2, "wavenumbers_cm-1": "1414i 132 212 239 339 384 404 420 424 460 559 609 674 873 967 1083 1199 1219 1256 1345 2977", "structure_Å": "C1 0.00 0.00 1.20; C2 -0.13 1.38 1.53; C3 0.53 2.26 2.52; H4 0.06 3.49 2.17; H5 0.39 2.17 3.61; O6 1.81 2.41 2.09; O7 0.00 4.53 1.50; Ir(s) -1.37 -0.92 0.10; Ir(s) 1.39 -0.92 0.11; Ir(s) -1.45 1.84 0.07; Ir(s) 1.51 1.81 0.14; Ir(s) -1.44 4.56 0.08; Ir(s) 1.45 4.61 0.10"}}, "run_times": ["a search for a fragment's poses with the learned potential PET-MAD (86 atoms): 532 s on 16 vCPUs (AMD EPYC).", "a search for a step's saddles with the learned potential PET-MAD (87 atoms): 2,677 s on 16 vCPUs (Intel Xeon).", "rev-vdW-DF2 search for a saddle and its ends in our DFT code, with the learned potential PET-MAD choosing the steps, 2 runs (87 atoms): 1,044 to 1,063 s each on 16 vCPUs (AMD EPYC, Intel Xeon).", "rev-vdW-DF2 relaxation of a slab in our DFT code (80 atoms): 58 s on 16 vCPUs (Intel Xeon).", "rev-vdW-DF2 single point on a slab in our DFT code, with a search for lower electronic states, 3 runs (80 to 87 atoms): 29 to 1,189 s each on 16 vCPUs (AMD EPYC, Intel Xeon).", "r²SCAN+rVV10 single point on a slab in our DFT code, with a search for lower electronic states, 2 runs (80 to 87 atoms): 193 to 475 s each on 16 vCPUs (AMD EPYC, Intel Xeon).", "optB88-vdW single point on a slab in our DFT code, with a search for lower electronic states, 2 runs (80 to 87 atoms): 49 to 158 s each on 16 vCPUs (AMD EPYC, Intel Xeon).", "RPBE single point on a slab in our DFT code, with a search for lower electronic states, 2 runs (80 to 87 atoms): 56 s each on 16 vCPUs (AMD EPYC).", "searches for saddles and their ends with a learned potential, and not DFT (87 atoms): 17 s on one shared H100.", "rev-vdW-DF2 force constants of an adsorbate by finite differences in our DFT code, 2 runs (87 atoms): 821 to 833 s each on 16 vCPUs (Intel Xeon)."]}